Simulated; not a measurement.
{"formula": "Ag2CuPO4", "space_group": "P1", "property": "Seebeck coefficient against doping and temperature", "of": {"carriers": "electrons"}, "method": {"name": "Boltzmann equation at a constant relaxation time, on HSE06's bands with spin–orbit coupling, as our own script fitted them to its levels and r²SCAN's", "program": "The DFT code and BoltzTraP2 26.3.1", "known_error": "In our tests on 16 doped crystals with gaps under 1 eV in r²SCAN, it missed 66 measured coefficients by 20 μV/K in the median, and nine in ten by under 70."}, "notes": ["BoltzTraP2 interpolated the bands from 584 k-points that symmetry leaves distinct, and misses further points near the edges by about 1 meV.", "Each mass is that of one parabolic band with as many electrons and the same conductivity or Seebeck coefficient.", "The values without an axis are for grains of all orientations side by side. In so low a symmetry the axes are the conductivity's principal ones, which are found anew at each doping and temperature.", "While one sign of carrier conducts, the coefficient depends on how the relaxation time changes with energy, and not on its length. The second set of values has scattering in proportion to the density of states, which in doped crystals missed measurements by more, nearly always falling short, and sometimes had the wrong sign.", "The highest power factor is sought among the dopings of 10¹⁷ to 10²¹ per cm³ that give the coefficient the carriers' own sign, and leave the Fermi level within 0.5 eV of the gap.", "Doping only moves the Fermi level in the static crystal's bands, which is crude at 10²¹ per cm³. Phonon drag and polarons are left out, and whether the crystal can be so doped or so heated isn't calculated.", "The remaining notes are on the crystal's structure and ground state.", "r²SCAN binds monovalent Cu in oxides too weakly against divalent Cu and the metal, by about 0.1 eV for each Cu atom in our test against measurement. So it makes Cu₂O unstable against CuO and Cu, though the real one is stable.", "r²SCAN puts Cu's and Ag's filled d levels too high, so such a compound's gap is typically 0.8 to 1.5 eV too narrow, and can close."], "caution": "Some of these results are doubtful; see the notes after them.", "values": {"net_doping_per_cm3": [1e+18, 1e+19, 1e+20, 1e+21], "seebeck_coefficient_microvolt_per_K": {"300 K": [-463, -269, -101, -22], "600 K": [-551, -354, -168, -44], "900 K": [-602, -404, -212, -65]}, "seebeck_coefficient_with_scattering_by_density_of_states_microvolt_per_K": {"300 K": [-417, -226, -75, -13], "600 K": [-508, -312, -133, -27], "900 K": [-559, -362, -174, -41]}, "seebeck_coefficient_by_axis_microvolt_per_K": {"best conducting": {"300 K": [-461, -267, -99, -21], "600 K": [-548, -351, -164, -42], "900 K": [-598, -400, -208, -62]}, "second": {"300 K": [-465, -270, -103, -23], "600 K": [-553, -356, -170, -46], "900 K": [-605, -407, -215, -67]}, "third": {"300 K": [-469, -274, -106, -25], "600 K": [-558, -361, -174, -48], "900 K": [-610, -412, -220, -71]}}, "conductivity_over_relaxation_time_1e18_per_ohm_m_s": {"300 K": [0.04, 0.4, 4.0, 38], "600 K": [0.04, 0.4, 4.0, 38], "900 K": [0.04, 0.4, 4.0, 37]}, "conductivity_over_relaxation_time_by_axis_1e18_per_ohm_m_s": {"best conducting": {"300 K": [0.068, 0.68, 6.6, 58], "600 K": [0.066, 0.66, 6.5, 57], "900 K": [0.065, 0.64, 6.4, 56]}, "second": {"300 K": [0.032, 0.32, 3.2, 32], "600 K": [0.032, 0.32, 3.2, 32], "900 K": [0.032, 0.32, 3.2, 32]}, "third": {"300 K": [0.021, 0.21, 2.2, 24], "600 K": [0.022, 0.22, 2.2, 24], "900 K": [0.022, 0.22, 2.3, 24]}}, "undoped_seebeck_coefficient_microvolt_per_K": {"900 K": -645}, "undoped_seebeck_coefficient_with_scattering_by_density_of_states_microvolt_per_K": {"900 K": -918}, "undoped_seebeck_coefficient_by_axis_microvolt_per_K": {"best conducting": {"900 K": -692}, "second": {"900 K": -576}, "third": {"900 K": -616}}, "undoped_conductivity_over_relaxation_time_1e18_per_ohm_m_s": {"900 K": 0.00049}, "undoped_conductivity_over_relaxation_time_by_axis_1e18_per_ohm_m_s": {"best conducting": {"900 K": 0.00077}, "second": {"900 K": 0.00042}, "third": {"900 K": 0.00028}}, "undoped_carriers_of_each_sign_per_cm3": {"900 K": 1e+16}, "fermi_level_above_the_conduction_band_bottom_eV": {"300 K": [-0.07, -0.01, 0.09, 0.46], "600 K": [-0.2, -0.08, 0.07, 0.46], "900 K": [-0.35, -0.17, 0.04, 0.45]}, "conductivity_mass_in_electron_masses": {"300 K": [0.7, 0.7, 0.7, 0.74], "600 K": [0.71, 0.71, 0.71, 0.75], "900 K": [0.71, 0.71, 0.71, 0.75]}, "seebeck_mass_in_electron_masses": {"300 K": [0.79, 0.79, 0.79, 0.75], "600 K": [0.78, 0.78, 0.78, 0.74], "900 K": [0.77, 0.77, 0.77, 0.74]}, "highest_power_factor_over_relaxation_time_1e10_W_per_m_K2_s": {"300 K": 4.2, "600 K": 11, "900 K": 20}, "doping_at_that_power_factor_per_cm3": {"300 K": 6e+19, "600 K": 2e+20, "900 K": 3e+20}, "seebeck_coefficient_at_that_power_factor_microvolt_per_K": {"300 K": -132, "600 K": -138, "900 K": -138}, "gap_of_these_bands_eV": 1.6}, "structure": {"cell": {"a": 4.943, "b": 4.941, "c": 5.217, "alpha": 63.92, "beta": 63.77, "gamma": 84.57}, "sites": [["Ag", "1a", 0, 0, 0], ["Ag", "1a", 0.2493, 0.817, 0.4754], ["Cu", "1a", 0.3914, 0.6081, 0.032], ["P", "1a", 0.6972, 0.2441, 0.5153], ["O", "1a", 0.0062, 0.4254, 0.3734], ["O", "1a", 0.4409, 0.3694, 0.7192], ["O", "1a", 0.6313, 0.2416, 0.2531], ["O", "1a", 0.7284, 0.9109, 0.7309]], "relaxed_in": "r²SCAN", "starting_structure": "a calculated one from the Alexandria database"}, "ground_state": {"method": "r²SCAN", "program": "dft", "energy_above_hull_meV_per_atom": 67, "magnetic_order": "none"}, "notes_on_the_results": {"notes": ["The bands are r²SCAN's, corrected by a fit to HSE06's own levels at 87 k-points. Near the edges the fit misses a point that is left out of it by about 7 meV, on average.", "The bands have a gap of 1.60 eV, against a gap of 0.65 eV in r²SCAN with spin–orbit coupling.", "Within 0.3 eV of their bottom, the conduction bands have minima at Γ (one valley).", "The undoped values hang on the gap, and the coefficient above all on the assumption that electrons and holes have the same relaxation time. At 900 K they hold only for a perfect crystal, since a real one's defects can outnumber so few carriers. At 900 K the coefficient can be tens of μV/K off, since the sums count no state over 18 kT from the Fermi level. At 300 and 600 K the gap is too wide for the sums to give them."]}, "run_times": {"this_property": ["r²SCAN+SOC single point with band energies, 8 runs (8 atoms, 180 k-points): from 12 s (bands at 7 k-points) to 57 s (bands at 133 k-points) on 16 vCPUs, summing to 3.6 min.", "Gaussian-process model of a hybrid's correction to the bands, 4 runs: 3 to 5 s each on 4 vCPUs (Intel Xeon), summing to 16 s.", "HSE06+SOC single point with band energies, 3 runs (8 atoms, 36 k-points, light settings): from 75 s (bands at 20 k-points) to 1.8 min (bands at 28 k-points) on 16 vCPUs (AMD EPYC), summing to 4.5 min.", "BoltzTraP2, band interpolation and Boltzmann transport (8 atoms, 8 bands, 584 irreducible k-points): 15 s on 4 vCPUs (Intel Xeon).", "BoltzTraP2, band interpolation and search for valleys (8 atoms, 8 bands, 584 irreducible k-points): 10 s on 4 vCPUs (Intel Xeon).", "Together these used 2.2 vCPU-hours."]}}